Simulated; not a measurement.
{"material": "amorphous Al₇₅Mg₂₅ oxynitride with 10% N", "family": "silicate glasses and oxynitrides", "design": {"base": "Al", "second": "Mg", "second_percent": 25, "third": null, "third_percent": 0, "fourth": null, "fourth_percent": 0, "nitrogen": 10}, "nominal_atomic_percent": {"Al": 32.47, "Mg": 10.82, "N": 5.67, "O": 51.03}, "method": "One cell of this glass, which learned potentials quenched from the melt and DFT then relaxed. One cell's values scatter about the glass's. Springs kept the hot anions from pairing. So fast a quench leaves more disorder than a real glass has, and the composition may really crystallise or unmix. VASP then calculated the cells in r²SCAN+rVV10 at one k-point, without spin. A cell counts as relaxed if no force is over 0.15 eV/Å. A learned potential proposes how the ions follow a strain or a field, and directions in which it slides are pinned. That can leave one cell's modulus a fifth too high. The moduli are Voigt's averages, an upper bound. Neighbours are counted within 1.32 times the cation's usual distance to its three nearest anions, and their means are over the cations. The mean bond length averages each kind of bond's median. The formation energy is from the elements' crystals and molecules, whose runs had their own cutoff and k-meshes, with no correction. The electrons' responses are plain r²SCAN's. The spectrum is of independent electrons on a finer mesh, with the empty bands raised by HSE06's shift. Tauc's line is fitted where α is 30,000 to 200,000 per cm, and no gap is given where it ends well below the cells' lowest transitions. The index is at 633 nm, from ε∞ in a finite field, with that spectrum's dispersion.", "check_against_measurements": {"summary": "Against measurements on dense films and bulk glasses of oxides and oxynitrides, this method's mean error, and its root-mean-square error in a change, were: density 1% low and 5% (45 cases); Young's modulus 18% low and 21% (29 cases); index 1% high and 3% (34 cases); dielectric constant κ 3% low and 37% (76 cases); Tauc gap 13% low and 23% (31 cases, and 1 with no value). Over amorphous materials of all sorts, they were 1% high and 2% for 50 bond lengths, and 1% high and 13% for 53 coordination numbers. No formation energy or thermal conductivity was compared.", "properties": {"density": {"bar": "met", "least_change_taken_as_resolved": "12%"}, "Young's modulus": {"bar": "missed, with an error in a change of 21% (23% among films), against a bar of 11% and 64% for predicting no change", "least_change_taken_as_resolved": "26%"}, "refractive index": {"bar": "missed, with an error in a change of 4.1% among films, against a bar of 3.5% and 19% for predicting no change", "least_change_taken_as_resolved": "7%"}, "dielectric constant κ": {"bar": "missed, with an error in a change of 37% (45% among films), against a bar of 15% and 90% for predicting no change", "least_change_taken_as_resolved": "45%"}, "Tauc gap": {"bar": "missed, with an error in a change of 23%, against a bar of 9% and 39% for predicting no change", "least_change_taken_as_resolved": "26%"}, "mean bond length": {"bar": "missed, with an error in a change of 2.7% among films, against a bar of 2% and 22% for predicting no change", "least_change_taken_as_resolved": "4%"}, "mean coordination number": {"bar": "missed, with an error in a change of 13% (15% among films), against a bar of 10% and 69% for predicting no change", "least_change_taken_as_resolved": "17%"}}}, "atoms_in_the_cell": {"Al": 32, "Mg": 11, "N": 6, "O": 50}, "density_g_per_cm3": 3.048, "youngs_modulus_gpa": 119.467, "mean_coordination": 4.302, "mean_bond_length_angstrom": 1.861, "formation_energy_ev_per_atom": -2.928, "bulk_modulus_gpa": 105.118, "shear_modulus_gpa": 45.578, "failures": [], "structure_from_the_learned_potential": {"cubic_cell_side_angstrom": 10.317, "positions_angstrom": {"Al": [[10.304, 4.695, 4.429], [0.763, 3.86, 0.774], [9.758, 0.915, 0.622], [1.674, 9.332, 9.281], [4.618, 4.016, 5.098], [1.382, 7.543, 4.955], [5.71, 2.753, 2.161], [7.756, 3.185, 7.801], [3.577, 6.965, 10.095], [9.896, 8.831, 2.843], [8.43, 5.201, 9.384], [6.976, 0.74, 10.061], [0.59, 1.076, 7.705], [7.312, 7.73, 4.324], [4.562, 7.045, 5.243], [2.016, 0.08, 1.841], [5.71, 8.721, 8.825], [0.414, 4.121, 7.515], [3.79, 0.537, 3.692], [8.585, 1.486, 5.521], [6.57, 9.314, 6.349], [6.327, 2.022, 4.761], [9.852, 9.169, 5.84], [5.505, 4.99, 0.287], [9.224, 6.547, 6.651], [5.324, 7.219, 2.513], [8.707, 2.891, 2.598], [5.661, 5.722, 7.684], [4.667, 9.608, 1.115], [1.838, 6.973, 7.44], [0.373, 6.979, 0.48], [1.958, 3.108, 3.422]], "Mg": [[1.14, 0.772, 4.607], [7.195, 4.988, 4.579], [5.464, 1.507, 7.581], [7.139, 10.276, 2.721], [8.335, 5.909, 1.924], [3.011, 4.085, 8.713], [2.521, 5.998, 2.569], [3.544, 1.955, 10.201], [3.063, 2.228, 6.441], [8.803, 8.538, 8.681], [3.382, 9.464, 6.726]], "N": [[5.767, 8.403, 5.022], [10.02, 0.66, 6.141], [0.387, 7.637, 6.557], [5.203, 5.463, 5.947], [2.407, 1.468, 2.903], [0.709, 9.06, 4.247]], "O": [[7.799, 3.026, 6.03], [8.116, 0.531, 1.058], [8.859, 4.547, 3.336], [1.689, 5.3, 7.912], [1.938, 3.219, 10.036], [5.86, 3.631, 3.815], [2.556, 0.028, 0.166], [2.657, 7.834, 8.718], [6.962, 0.666, 5.805], [5.447, 1.211, 3.296], [4.646, 6.286, 1.162], [3.985, 6.765, 3.598], [5.046, 2.477, 5.912], [6.822, 6.481, 3.113], [0.235, 8.335, 9.671], [8.171, 6.535, 5.277], [4.746, 3.503, 0.908], [3.129, 0.503, 5.336], [1.121, 6.047, 4.097], [2.978, 3.63, 4.767], [6.885, 4.61, 8.298], [1.911, 10.21, 7.775], [8.341, 9.034, 3.688], [9.983, 2.545, 1.358], [10.179, 0.702, 9.264], [5.199, 9.846, 7.516], [5.934, 8.819, 2.049], [9.688, 7.385, 1.877], [3.485, 9.527, 2.469], [5.313, 0.812, 0.459], [4.572, 8.469, 10.104], [1.284, 2.644, 7.255], [9.94, 4.921, 6.161], [9.973, 5.295, 0.292], [8.073, 1.702, 3.808], [8.828, 6.556, 8.361], [7.187, 9.44, 9.358], [7.074, 1.827, 8.664], [0.279, 10.08, 1.722], [7.296, 2.991, 1.595], [6.037, 7.388, 7.836], [0.391, 2.953, 4.25], [2.098, 6.819, 0.802], [1.67, 4.313, 2.208], [9.28, 3.767, 8.524], [4.432, 5.508, 9.12], [8.284, 8.817, 6.697], [7.215, 5.503, 0.347], [3.913, 2.405, 8.288], [2.948, 7.55, 6.007]]}}, "structure_relaxed_by_dft": {"cubic_cell_side_angstrom": 10.315, "positions_angstrom": {"Al": [[10.291, 4.689, 4.437], [0.755, 3.856, 0.768], [9.751, 0.914, 0.618], [1.683, 9.316, 9.28], [4.62, 4.019, 5.097], [1.384, 7.54, 4.956], [5.691, 2.759, 2.164], [7.764, 3.188, 7.796], [3.586, 6.967, 10.099], [9.897, 8.83, 2.843], [8.43, 5.2, 9.383], [6.971, 0.757, 10.064], [0.59, 1.069, 7.703], [7.32, 7.727, 4.327], [4.561, 7.04, 5.245], [2.013, 0.075, 1.842], [5.702, 8.732, 8.83], [0.425, 4.11, 7.52], [3.784, 0.535, 3.691], [8.585, 1.476, 5.515], [6.567, 9.313, 6.352], [6.328, 2.024, 4.758], [9.86, 9.161, 5.845], [5.511, 4.993, 0.297], [9.227, 6.54, 6.659], [5.328, 7.224, 2.516], [8.688, 2.889, 2.582], [5.668, 5.728, 7.684], [4.661, 9.613, 1.116], [1.841, 6.964, 7.439], [0.38, 6.975, 0.477], [1.961, 3.108, 3.417]], "Mg": [[1.132, 0.79, 4.606], [7.191, 4.991, 4.578], [5.46, 1.514, 7.582], [7.138, 10.273, 2.718], [8.336, 5.916, 1.931], [3.029, 4.09, 8.729], [2.51, 5.996, 2.578], [3.524, 1.947, 10.193], [3.065, 2.231, 6.436], [8.8, 8.548, 8.682], [3.382, 9.461, 6.719]], "N": [[5.77, 8.392, 5.022], [10.02, 0.653, 6.142], [0.392, 7.63, 6.556], [5.21, 5.463, 5.949], [2.406, 1.466, 2.899], [0.706, 9.063, 4.254]], "O": [[7.792, 3.017, 6.026], [8.11, 0.534, 1.061], [8.851, 4.536, 3.335], [1.706, 5.286, 7.902], [1.931, 3.216, 10.024], [5.861, 3.634, 3.814], [2.55, 0.026, 0.165], [2.661, 7.82, 8.719], [6.959, 0.656, 5.787], [5.439, 1.216, 3.294], [4.661, 6.299, 1.158], [3.99, 6.748, 3.597], [5.047, 2.479, 5.911], [6.824, 6.479, 3.116], [0.239, 8.331, 9.667], [8.189, 6.527, 5.269], [4.726, 3.513, 0.914], [3.133, 0.505, 5.338], [1.113, 6.041, 4.105], [2.983, 3.626, 4.76], [6.898, 4.618, 8.286], [1.903, 10.191, 7.772], [8.335, 9.027, 3.668], [9.97, 2.546, 1.353], [10.162, 0.71, 9.258], [5.195, 9.852, 7.515], [5.933, 8.824, 2.043], [9.701, 7.38, 1.877], [3.481, 9.521, 2.467], [5.303, 0.819, 0.455], [4.56, 8.481, 10.103], [1.285, 2.631, 7.242], [9.941, 4.91, 6.173], [9.979, 5.291, 0.288], [8.069, 1.701, 3.8], [8.826, 6.562, 8.368], [7.183, 9.457, 9.348], [7.069, 1.84, 8.665], [0.273, 10.082, 1.722], [7.275, 2.993, 1.586], [6.026, 7.395, 7.847], [0.4, 2.953, 4.253], [2.106, 6.82, 0.807], [1.668, 4.309, 2.198], [9.286, 3.766, 8.528], [4.444, 5.512, 9.125], [8.284, 8.81, 6.693], [7.223, 5.501, 0.349], [3.91, 2.408, 8.286], [2.951, 7.549, 6.01]]}}, "run_times": ["melt and quench on the learned potential PET-MAD-S 1.6 (with VASP's single points, to correct its pressure), 6 runs (95 to 99 atoms): 6,005 to 6,644 s each on 4 vCPUs (AMD EPYC).", "r²SCAN+rVV10 relaxation in VASP, 6 runs (95 to 99 atoms): 159 to 301 s each on 16 vCPUs (AMD EPYC, Intel Xeon).", "r²SCAN response to a field in VASP, 4 runs (95 to 99 atoms): 329 to 717 s each on 16 vCPUs (AMD EPYC, Intel Xeon).", "r²SCAN+rVV10 force constants in VASP, 4 runs (95 to 99 atoms): 362 to 778 s each on 16 vCPUs (AMD EPYC).", "r²SCAN+rVV10 elastic constants in VASP, 6 runs (95 to 99 atoms): 520 to 1,151 s each on 16 vCPUs (AMD EPYC, Intel Xeon).", "HSE06 levels in VASP, 4 runs (95 to 99 atoms): 70 to 164 s each on 16 vCPUs (AMD EPYC, Intel Xeon).", "r²SCAN optical spectrum in VASP, 4 runs (95 to 99 atoms): 358 to 478 s each on 16 vCPUs (AMD EPYC, Intel Xeon)."]}